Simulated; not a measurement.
{"formula": "W3Se4S2", "space_group": "P-6m2", "property": "refractive index and optical absorption", "method": {"name": "r²SCAN with spin–orbit coupling, by independent particles, with the shift that would give HSE06's gap without the coupling, and without excitons, local fields or phonons", "program": "dft", "known_error": "In our tests it missed 15 measured gaps of compounds of Tl, Pb or Bi by 0.4 eV on average, mostly too low, and eight refractive indices were 4% too high."}, "notes": ["Each transition is smeared by 0.1 eV, which limits how well an onset is placed.", "Local fields would lower the index and the absorption most for light polarised perpendicular to its layers. In our tests on four layered semiconductors, that index less the one within the layers was 0.2 to 0.6 too high, so a large birefringence may be half the real one, and a small one many times too small or of the wrong sign.", "The onsets share the error of HSE06's gap. In our tests on 150 semiconductors to which it gave 1 to 4 eV, HSE06 missed the measured gap by 0.3 eV on average, and was up to about 1 eV too narrow in ionic ones.", "The remaining notes are on the crystal's structure and ground state.", "With spin–orbit coupling a gap in r²SCAN+rVV10 is usually too narrow, so it needn't be nearer the real one than the gap without."], "caution": "Some of these results are doubtful; see the notes after them.", "values": {"refractive_index_at_long_wavelengths": 3.37, "electronic_permittivity": 11.4, "refractive_index_at_589_nm": 4.06, "refractive_index_at_589_nm_by_polarisation": {"across c": 4.46, "along c": 3.11}, "birefringence_at_long_wavelengths": 0.73, "birefringence_at_589_nm": 1.347, "abbe_number": null, "onset_of_direct_absorption_at_1_per_μm_eV": 1.68, "onset_above_band_gap_eV": 0.8, "onset_of_direct_absorption_at_10_per_μm_eV": 2.24, "direct_absorption_at_589_nm_per_μm": 6.8, "efficiency_of_an_ideal_solar_cell_0.5_μm_thick_by_direct_absorption_percent": 13.0}, "structure": {"cell": {"a": 3.253, "c": 20.001}, "sites": [["W", "1a", 0, 0, 0], ["W", "2h", "1/3", "2/3", 0.3197], ["Se", "2g", 0, 0, 0.2356], ["Se", "2g", 0, 0, 0.4038], ["S", "2h", "1/3", "2/3", 0.0768]], "relaxed_in": "r²SCAN+rVV10", "starting_structure": "a calculated one from the Alexandria database"}, "ground_state": {"method": "r²SCAN+rVV10", "program": "dft", "energy_above_hull_meV_per_atom": 21, "magnetic_order": "none"}, "notes_on_the_results": {"notes": ["Every transition is moved up by 0.28 eV, which without the coupling would make the least direct gap 1.14 eV, as in HSE06. The coupling narrows r²SCAN's least direct gap by 0.26 eV, to 0.60 eV, which the shift makes 0.88 eV. The band gap is taken as 0.88 eV too, since the change in r²SCAN's would leave the one in HSE06 at 0.92 eV, above that direct gap.", "Direct absorption that is under 1 per μm, but can still matter in a thick piece, begins at the least direct gap of 0.88 eV.", "Some polarisation reaches 1 per μm at 1.66 eV, and at 2.38 eV all of them do, a spread of 0.73 eV. By axis, it is first reached at 1.66 eV across c and 2.38 eV along c.", "Up to 8 eV, the mean ε₂, smoothed, has peaks of 13 at 3.7 eV and 12 at 6.1 eV.", "Light of 589 nm lies above the direct gap, so the index there is the real part of a complex one, which we haven't tested and which can change fast with the wavelength. The mean index rises by 0.2855 from 656 to 486 nm, for an Abbe number of 10.7, which doesn't count, since the crystal absorbs at or near those wavelengths.", "Sunlight (AM1.5G) offers 52.1 mA/cm² above the band gap of 0.88 eV, of which a film 500 nm thick on a mirror, with no reflection at its front, absorbs 24.7. With only the radiative loss of a perfect absorber with that gap, a film's efficiency would be 13.0%.", "Without the coupling, by the same functional and shift, absorption would reach 1 per μm at 1.88 eV, which is 0.80 eV above its band gap of 1.08 eV; the spread between polarisations would be 0.72 eV; at 589 nm the absorption would be 4.2 per μm and the index 4.11; a film's efficiency would be 13.3%.", "The remaining notes are on the crystal's structure and ground state.", "At its size, the gap in r²SCAN+rVV10 is typically 20 to 40% too narrow, by our tests, and can be under half the real one."]}, "run_times": {"this_property": ["r²SCAN single point, 2 runs (9 atoms): 12 s (98 k-points) and 19 s (288 k-points) on 4 vCPUs (AMD EPYC).", "r²SCAN single point with band energies, 3 runs (9 atoms, 200 k-points): from 18 s (bands at 6 k-points) to 24 s (bands at 79 k-points) on 4 vCPUs (AMD EPYC), summing to 65 s.", "HSE06 single point with band energies (9 atoms, 128 k-points, bands at 3 k-points): 37 s on 16 vCPUs (AMD EPYC).", "HSE06 single point (9 atoms, 128 k-points): 33 s on 16 vCPUs (AMD EPYC).", "r²SCAN+SOC single point with band energies (9 atoms, 128 k-points, with a search for the band edges over many further k-points): 16 s on 16 vCPUs (AMD EPYC).", "r²SCAN+SOC single point with independent-particle optics (9 atoms, 242 k-points, 15,488-point k-mesh for the optics, 102 empty bands): 20 min on 32 vCPUs (AMD EPYC).", "r²SCAN single point with independent-particle optics (9 atoms, 242 k-points, 15,488-point k-mesh for the optics, 51 empty bands): 4.8 min on 16 vCPUs (AMD EPYC).", "r²SCAN single point with independent-particle optics (9 atoms, 242 k-points, 51 empty bands): 6.7 min on 4 vCPUs (AMD EPYC).", "Together these used 13 vCPU-hours."]}}